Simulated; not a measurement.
{"formula": "AgRh2F12", "space_group": "P-1", "property": "lattice thermal conductivity", "of": {"temperature_K": 300}, "method": {"name": "the phonons' Boltzmann equation with three-phonon, four-phonon and isotope scattering but none by electrons or spins, and wave-like tunnelling between branches, on forces from r²SCAN+rVV10", "program": "The DFT code, phono3py 4.13 and FourPhonon 1.3, with our own scripts for the force constants", "known_error": "Our test against measurement left out runs that failed such a check."}, "notes": ["The crystal is taken as perfectly ordered, and any mixing of its elements on one kind of site, as in a solid solution, would usually lower the conductivity, and greatly if their masses differ widely.", "The forces are those of the ferromagnetic state that was calculated, at 0 K. Heat that the spins carry is left out, and so is their scattering of phonons. That scattering would lower the lattice's part, above all where the spins are disordered. In r²SCAN+rVV10 the crystal has no gap, or one of under 0.1 eV. Heat that electrons carry, which is most of a good metal's, is left out, and so is their scattering of phonons. In our test, InAs, InSb and black phosphorus, whose calculated gaps are under 0.1 eV, came within 13% of their measured conductivities. Cu, TiC and θ-TaN came within 15% of the lattice's part in published calculations that have that scattering, but W was 4 times as high. Al was about 2 to 3.5 times as high as published even without it. TiN, HfN, TaC and NbC, which were checked for their high values, were 4 to 9 times as high as published lattice parts.", "An element's sites are numbered in the order in which the structure lists them.", "The supercells' electrons are smeared by 0.2 eV, which weakens any anomaly that comes from the Fermi surface.", "Wavevectors q are in the reciprocal axes of the conventional cell.", "The remaining notes are on the crystal's structure and ground state.", "Without a U, r²SCAN+rVV10 can turn an insulating oxide or halide with moments into a metal.", "r²SCAN+rVV10 can give a metal moments that are too large, or that the real one lacks, and can choose the wrong order."], "caution": "Some of these results are doubtful; see the notes after them.", "values": {"conductivity_W_per_m_K": null}, "structure": {"cell": {"a": 4.954, "b": 5.535, "c": 8.475, "alpha": 75.91, "beta": 90.57, "gamma": 61.66}, "sites": [["Ag", "1a", 0, 0, 0], ["Rh", "2i", 0.25, 0.5137, 0.7363], ["F", "2i", 0.1741, 0.2596, 0.2906], ["F", "2i", 0.2126, 0.2773, 0.6296], ["F", "2i", 0.2419, 0.2822, 0.9366], ["F", "2i", 0.2824, 0.7433, 0.5533], ["F", "2i", 0.3083, 0.7359, 0.8617], ["F", "2i", 0.3075, 0.734, 0.2278]], "relaxed_in": "r²SCAN+rVV10", "starting_structure": "a guess, made by putting other elements into another crystal's structure, and relaxing or resizing it with learned potentials"}, "ground_state": {"method": "r²SCAN+rVV10", "program": "dft", "energy_above_hull_meV_per_atom": 0, "magnetic_order": "ferromagnetic", "kind_of_order_is_decided_in_this_method": false}, "notes_on_the_results": {"notes": ["The conductivity isn't settled, since much of the heat would pass by tunnelling between modes, which this method overestimates in a crystal of weakly bound layers, chains or molecules.", "The solution itself came to 0.72 W/(m K), as a mean over directions. That and the figures below may be far off, and count as no values. The force constants were fitted to the forces in 140 randomly displaced supercells, without the long-range forces of Born charges, which need a gap.", "By direction, the solution came to 0.69 W/(m K) along a, 0.77 along b and 0.63 along c, and its principal values are 0.57, 0.68 and 0.93. The lowest lies 25° from the normal to a and b. The lowest isn't settled, since much of it is tunnelling between modes, which this method overestimates across weakly bound layers or chains.", "The heat capacity is 2.60 MJ/(m³ K). In displacements as large as classical thermal motion's, the cubic forces are 18% of the harmonic ones. The strongest bonds set that figure, which says little of a loosely held atom. Over all the modes, most of which carry little heat, the phonons' widths are on average 6.1% of their frequencies, and would be 3.5% without four-phonon scattering. Four-phonon collisions make 27% of the scattering of those that carry the heat.", "Half of the heat is carried by phonons below 34 cm⁻¹, and nine tenths below 163, in a spectrum that reaches 705 and whose widest gap runs from 357 to 450. Half is carried by free paths of over 3.6 nm, in modes that hold 1.4% of the heat capacity. Half is carried by phonons that are faster than 1.5 km/s, and half by those that live longer than 2.4 ps. These medians follow whichever modes still carry the heat, so more scattering can raise them.", "By frequency, in steps of 50 cm⁻¹ from zero, the shares of the heat are 72, 12, 4, 3, 3 and 2%, with 4% above 300. By branch, counted from the lowest at each wavevector, the first 6 carry 26, 27, 20, 5, 1 and 1%, and the other 39 together 19%.", "These are the 8 modes with the largest shares of the heat on this mesh of 495 wavevectors, each with its number of equivalent wavevectors, its frequency, speed and lifetime, and their joint share: branch 3 at q = (0, 0, 1/5), ×2, 25 cm⁻¹, 3.0 km/s, 7.6 ps, 2.6%; branch 3 at q = (0, 1/9, 0), ×2, 23 cm⁻¹, 2.9 km/s, 7.4 ps, 1.9%; branch 3 at q = (1/11, −2/99, 0), ×2, 22 cm⁻¹, 2.8 km/s, 7.4 ps, 1.9%; branch 2 at q = (1/11, 1/11, 0), ×2, 10 cm⁻¹, 2.0 km/s, 16 ps, 1.9%; branch 2 at q = (1/11, −2/99, 0), ×2, 15 cm⁻¹, 2.2 km/s, 10 ps, 1.7%; branch 2 at q = (0, 1/9, 1/5), ×2, 17 cm⁻¹, 1.8 km/s, 13 ps, 1.5%; branch 1 at q = (0, 1/9, 0), ×2, 11 cm⁻¹, 1.9 km/s, 12 ps, 1.3%; branch 1 at q = (1/11, −2/99, 0), ×2, 9 cm⁻¹, 1.9 km/s, 11 ps, 1.3%. The modes nearest Γ also stand for the longer waves that the mesh misses, so their shares, and those of the lowest frequencies, depend on the mesh. The four-phonon rates are sampled at random, so the lifetime and share of a mode that is scattered mostly that way can be far off.", "It would be 31% higher without four-phonon scattering, the same with one isotope of each element, and the same by relaxation times. Tunnelling between modes gives 37% of it, or 0.27 W/(m K), which is left out of the shares of the heat above. Our own correction for the longest sound waves, which phono3py's mesh samples poorly, gives 8% of the conductivity. In grains of 100 nm, whose walls scatter every phonon, it is 0.69 W/(m K), or 96% as much. That includes 0.27 W/(m K) of tunnelling, which was calculated again with the walls' scattering added to the modes' widths. Of the heat in those grains, tunnelling aside, half is carried below 36 cm⁻¹ and nine tenths below 169, and the lowest three branches carry 71%. Tunnelling isn't calculated again for the mean values without four-phonon scattering and with one isotope of each element, but is held at 0.27 W/(m K).", "By the fitted force constants, the lowest optical mode at Γ is 52 cm⁻¹, with 55% of its kinetic energy on F (13% on F2 and 13% on F4) and 45% on Rh; and the lowest mode of the waves that double the cell, at q = (0, 0, 1/2), is 19 cm⁻¹, moving the atoms mostly along b, with 41% of its kinetic energy on F, 35% on Rh and 24% on Ag. Under 40 cm⁻¹ the fit can be off by tens of cm⁻¹, and can hide a weak instability. A mode can be low because its atoms are heavy, so these shares needn't show which atom is held most loosely.", "At 300 K its phonons are strongly damped. Heat then also shifts their frequencies, which is left out, and can change the value by a third or more.", "A separate calculation of its harmonic spectrum, by frozen waves, found no imaginary mode at its own wavevectors.", "The remaining notes are on the crystal's structure and ground state.", "The magnetic order is undecided, since the lowest states are too close to rank with confidence.", "The ground state leaves out spin–orbit coupling, which is strong on Rh, and can change or remove the moments, and with them the order and any gap."]}, "run_times": {"this_property": ["Drawing of randomly displaced supercells: 3 s on 4 vCPUs (AMD EPYC).", "r²SCAN+rVV10 single point, 146 runs (spin-polarised): from 31 s (45 atoms, 30 k-points) to 3.6 min (75 atoms, 30 k-points) on 16 vCPUs, summing to 3.3 h.", "phono3py and FourPhonon, phonon Boltzmann transport with three-phonon scattering and randomly sampled four-phonon processes, after a fit of force constants to given forces (15 atoms, 495 three-phonon q-points): 10 min on 16 vCPUs (AMD EPYC).", "Together these used 56 vCPU-hours."]}}